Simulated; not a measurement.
{"subject": "A step of wet etching: the Ge–Ge bond of GeH(GeH₃)(OH)–GeH₃, attacked in water by F⁻ with NH₄⁺, with 3 further water molecules", "context": "The cluster is a free molecule that stands for one site of germanium, with no lattice to hold it. The etchant is met in ammonium fluoride. Clusters and etchants are crossed systematically, so this needn't be a workable etch, and one step's rate isn't a film's etch rate.", "cluster_smiles": "[OH][GeH:1]([GeH3])[GeH3:2]", "etchant_smiles": "[F-:3].[NH4+]", "numbered_atoms": "1 is the centre, 2 leaves it, and 3 or an atom like it attacks. Protons on N, O, S and halogens are free to move, so the names are of the starting forms.", "total_charge": 0, "method": {"search": "A learned potential (OrbMol-v2), with a correction for the solvent that we fitted to DFT, searched at random for the complexes, intermediates and saddles, with protons passing directly or by way of the other molecules. It kept only paths on which the named etchant breaks the named bond, though a water may bind the centre too, and which leave the cluster's other bonds whole. So an attack by another of the molecules, on another bond or on a capping group may be faster. Most of that search ran on a quicker network that we taught to copy the potential, which then refined the lowest. All structures are closed shells, so no path by way of radicals, or of the solid's own electrons and holes, was searched.", "structures_and_vibrations": "B3LYP-D4 in PySCF, in a C-PCM continuum of water with SMD's radii (but at least 2 Å for metals), then converged the lowest candidates, followed each saddle downhill to both its ends by relaxations in short steps, and gave the vibrations, by differences of its forces. Its basis is def2-SVP on H to F, and def2-TZVP on heavier atoms without the main groups' f functions, with diffuse functions on N, chalcogens and halogens. Every structure, vibration and energy here is from DFT or beyond. ", "energies": "Final energies are single points by PySCF, in the def2-TZVPD basis with density fitting, in SMD's continuum of water at 25 °C, with SMD18's radii for Br and I and at least 2 Å for each metal. Elements past Kr have def2's scalar-relativistic core potentials, and there is no other relativity, no spin–orbit coupling and no counterpoise correction. The second continuum is C-PCM, with 1.2 times the van der Waals radii (1.32 Å for H, and at least 2.4 Å for metals) and no surface tensions. The values in a vacuum are on the same structures. There most ions with two or more negative charges don't bind their last electrons, which only the basis holds in. CCSD(T) is a composite estimate of its basis limit in a vacuum, with ωB97M-V's solvation energy added: Hartree–Fock in quadruple zeta, MP2's correlation extrapolated from triple and quadruple zeta (both by PySCF), and Psi4's DLPNO-CCSD(T) less its local MP2 in triple zeta, with its normal cut-offs, but for a tight one on pairs and looser ones on triples. The bases are jun-cc-pV(n+d)Z for H, B to F and Al to Cl, cc-pwCVnZ for the d block, and aug-cc-pwCVnZ less its highest diffuse shell for the heavier p block, with core potentials from Cu on. The d block's outer cores and the heavier p block's d shells are correlated, and other cores are frozen. On 14 small reactions of ours, the local approximation was 0.014 eV (0.6% of their mean size) from canonical CCSD(T) on average, and at most 0.04 eV (3%), and bound every complex a little too weakly.", "charges_and_bond_orders": "Charges, Wiberg's bond orders (both in intrinsic atomic orbitals) and frontier levels are ωB97M-V's in SMD. Atoms are numbered by their lines in that point's own structure, and angles are in degrees.", "free_energies": "A free energy adds to each method's energy the zero-point and thermal terms of a rigid rotor and harmonic oscillator, with Grimme's free-rotor entropy for soft modes, at 1 mol/L. Each state is the lowest arrangement that was found for it, with no symmetry number or entropy of conformers, so values are for one bond. Changes of conformer and of hydrogen bonds, the moves of protons away from an intermediate's centre or within the reactants' and products' complexes, and a metal's uptake of water are all taken to be fast.", "barriers_and_rates": "The barrier is the largest rise in free energy along the path, from the separate reactants, their complex, or any intermediate that is reached before that rise's top. B3LYP-D4, with estimated thermal terms, judges which minima off the path are so reached. But where such a minimum seemed deep enough to raise the barrier, and its way in lay within about 30 kJ/mol of that top, ωB97M-V at 25 °C settles it for all methods. Every method's barrier is along the path that is lowest by ωB97M-V, which needn't be its own lowest. Rates are Eyring's, with no tunnelling or recrossing. The continuum is that of pure water at 25 °C at every temperature, which is a rough stand-in for a hot or concentrated bath, and its own entropy is counted in the energy. Bringing molecules together costs a gas's entropy here, so a barrier from the separate reactants probably grows too fast with temperature, by roughly 15 kJ/mol in 100 K, and these rates give no reliable activation energy."}, "known_errors": "These calculations missed their check against measurements, in every method. On 31 measured rates of molecules in water, ωB97M-V's barriers are 13 kJ/mol (17%) off on average, which is over a hundredfold in rate. It orders 49 of 53 clearly different pairs of molecules' rates rightly, but its differences are about as far off as the measured ones are large. Against 19 etch rates of Si, Ge and their compounds, each taken as one site's barrier, it's 27 kJ/mol (30%) off, and orders only 16 of 21 clear pairs rightly, so it doesn't predict selectivities. Its 22 activation energies are 30 kJ/mol (51%) too low on average. No molecule tested an oxidation, fluoride's attack on Si, or any bond of Si or Ge but Si–O, and nothing tested HfO₂, ZrO₂, a low-k film or any III–V compound but AlN. For bonds of Ge, ωB97M-V rightly makes SiGe slower than Si in TMAH, but with a barrier 40 kJ/mol (46%) too high. That of Ge in H₂O₂ is 57 (83%) too high, which wrongly makes it slower than Si there, though it really etches far faster. In our own tests, three new searches in place of the one, with an earlier and less thorough way of following them up, moved 102 barriers by 4 kJ/mol (6%) on average, 13 of them by over 10, and by at most 26. Converging and vibrating the structures again in a triple-zeta basis on every atom moved 21 smaller cases' barriers by 1.2 kJ/mol (1.4%) on average, and by at most 4. The forces leave out the grid's response. Adding it, on a finer grid, moved 34 structures' free energies by 0.3 kJ/mol on average (0.4% of a typical barrier), and by at most 3.", "separate_reactants": {"about": "The zero of every level is the cluster alone at 1 mol/L, and the etchant together with its waters at 1 mol/L, each in the continuum. That leaves out the coming together of F⁻ and NH₄⁺ from a dilute bath, whose free energy is −6 kJ/mol by ωB97M-V at 1 mol/L, from three waters round each. The etchant's waters are arranged as in a further search, for forms with fewer hydrogen bonds, whose softer vibrations lower the free energy. ", "cluster": {"centre": "Ge2", "centre's_charge": 0.59, "centre's_neighbours": [{"atoms": "Ge2–Ge4", "group": "GeH₃, which leaves", "length_ang": 2.443, "bond_order": 0.96, "charge": 0.25}, {"atoms": "Ge2–O1", "group": "OH", "length_ang": 1.845, "bond_order": 0.73, "charge": -0.89, "hydrogen_bonds_accepted": 0, "angle_from_the_leaving_atom": 108}, {"atoms": "Ge2–Ge3", "group": "GeH₃", "length_ang": 2.444, "bond_order": 0.96, "charge": 0.25, "angle_from_the_leaving_atom": 114}, {"atoms": "Ge2–H6", "group": "H", "length_ang": 1.544, "bond_order": 0.95, "charge": -0.09, "angle_from_the_leaving_atom": 112}], "highest_filled_eV": -9.004, "lowest_empty_eV": 1.026}, "etchant_with_its_waters": {"molecules": "F⁻ + NH₄⁺ + 3 H₂O", "highest_filled_eV": -11.274, "imaginary_modes_counted_as_real_per_cm": ["50i", "33i", "23i", "15i"]}}, "mechanism": "direct: no adduct of the new group was found to lie on the path", "lowest_path_found": [{"point": "the reactants' complex", "molecules": "Ge₃H₈O + F⁻ + NH₄⁺ + 3 H₂O", "free_energy_at_25_C_kJ_per_mol": {"ωB97M-V": 32.7, "PBE0-D3(BJ)": 24.8, "r²SCAN-D4": 25.8, "LC-ωPBE-D3(BJ)": 33.8, "ωB97M-V in C-PCM": 31.9}, "energy_without_thermal_terms_by_ωB97M-V_kJ_per_mol": -47.2, "centre": "Ge2", "centre's_charge": 0.57, "centre's_neighbours": [{"atoms": "Ge2–Ge4", "group": "GeH₃, which leaves", "length_ang": 2.442, "bond_order": 0.97, "charge": 0.26}, {"atoms": "Ge2–O1", "group": "OH", "length_ang": 1.841, "bond_order": 0.73, "charge": -0.86, "hydrogen_bonds_accepted": 1, "angle_from_the_leaving_atom": 109}, {"atoms": "Ge2–Ge3", "group": "GeH₃", "length_ang": 2.445, "bond_order": 0.96, "charge": 0.25, "angle_from_the_leaving_atom": 114}, {"atoms": "Ge2–H11", "group": "H", "length_ang": 1.547, "bond_order": 0.94, "charge": -0.09, "angle_from_the_leaving_atom": 112}], "imaginary_modes_counted_as_real_per_cm": ["6i"]}, {"point": "saddle 1", "what": "Between the two ends of its descents, Ge2–F5 forms and Ge2–Ge4 breaks.", "unstable_mode_per_cm": "43i", "that_mode_mostly_changes": ["Ge2–Ge4"], "free_energy_at_25_C_kJ_per_mol": {"ωB97M-V": 120.8, "PBE0-D3(BJ)": 122.0, "r²SCAN-D4": 121.3, "LC-ωPBE-D3(BJ)": 140.1, "ωB97M-V in C-PCM": 111.4}, "energy_without_thermal_terms_by_ωB97M-V_kJ_per_mol": 47.4, "centre": "Ge2", "centre's_charge": 1.01, "centre's_neighbours": [{"atoms": "Ge2–Ge4", "group": "GeH₃, which leaves", "length_ang": 3.237, "bond_order": 0.21, "charge": -0.35}, {"atoms": "Ge2–O1", "group": "OH", "length_ang": 1.813, "bond_order": 0.76, "charge": -0.85, "hydrogen_bonds_accepted": 1, "angle_from_the_leaving_atom": 93}, {"atoms": "Ge2–Ge3", "group": "GeH₃", "length_ang": 2.431, "bond_order": 0.94, "charge": 0.28, "angle_from_the_leaving_atom": 83}, {"atoms": "Ge2–F5", "group": "F", "length_ang": 1.857, "bond_order": 0.51, "charge": -0.64, "hydrogen_bonds_accepted": 0, "angle_from_the_leaving_atom": 166}, {"atoms": "Ge2–H11", "group": "H", "length_ang": 1.533, "bond_order": 0.91, "charge": -0.09, "angle_from_the_leaving_atom": 70}]}, {"point": "intermediate 1", "what": "an intermediate with the bond broken and a new group on the centre", "molecules": "Ge₂H₅OF + GeH₃⁻ + NH₄⁺ + 3 H₂O", "free_energy_at_25_C_kJ_per_mol": {"ωB97M-V": 118.4, "PBE0-D3(BJ)": 119.9, "r²SCAN-D4": 117.0, "LC-ωPBE-D3(BJ)": 142.8, "ωB97M-V in C-PCM": 111.6}, "energy_without_thermal_terms_by_ωB97M-V_kJ_per_mol": 44.6, "centre": "Ge2", "centre's_charge": 1.08, "centre's_neighbours": [{"atoms": "Ge2–Ge4", "group": "GeH₃, which leaves", "length_ang": 4.251, "bond_order": 0, "charge": -0.38}, {"atoms": "Ge2–O1", "group": "OH", "length_ang": 1.8, "bond_order": 0.8, "charge": -0.84, "hydrogen_bonds_accepted": 1, "angle_from_the_leaving_atom": 47}, {"atoms": "Ge2–Ge3", "group": "GeH₃", "length_ang": 2.44, "bond_order": 0.94, "charge": 0.28, "angle_from_the_leaving_atom": 72}, {"atoms": "Ge2–F5", "group": "F", "length_ang": 1.828, "bond_order": 0.55, "charge": -0.59, "hydrogen_bonds_accepted": 1, "angle_from_the_leaving_atom": 95}, {"atoms": "Ge2–H11", "group": "H", "length_ang": 1.535, "bond_order": 0.92, "charge": -0.09, "angle_from_the_leaving_atom": 151}]}, {"point": "held point 1", "what": "No lower saddle was found for this part, in which Ge2–O7 forms. In its place this is the structure relaxed with Ge2–O7 held apart, from which DFT falls to the bonded side when it's let go.", "force_left_on_that_bond_eV_per_ang": 0.06, "free_energy_at_25_C_kJ_per_mol": {"ωB97M-V": 127.7, "PBE0-D3(BJ)": 129.5, "r²SCAN-D4": 127.4, "LC-ωPBE-D3(BJ)": 148.2, "ωB97M-V in C-PCM": 132.2}, "energy_without_thermal_terms_by_ωB97M-V_kJ_per_mol": 61.1, "centre": "Ge2", "centre's_charge": 1.09, "centre's_neighbours": [{"atoms": "Ge2–Ge4", "group": "GeH₃, which leaves", "length_ang": 4.476, "bond_order": 0, "charge": -0.38}, {"atoms": "Ge2–O1", "group": "OH", "length_ang": 1.809, "bond_order": 0.75, "charge": -0.85, "hydrogen_bonds_accepted": 1, "angle_from_the_leaving_atom": 43}, {"atoms": "Ge2–Ge3", "group": "GeH₃", "length_ang": 2.441, "bond_order": 0.94, "charge": 0.28, "angle_from_the_leaving_atom": 79}, {"atoms": "Ge2–F5", "group": "F", "length_ang": 1.82, "bond_order": 0.57, "charge": -0.58, "hydrogen_bonds_accepted": 1, "angle_from_the_leaving_atom": 133}, {"atoms": "Ge2–O7", "group": "OH₂", "length_ang": 3.458, "bond_order": 0, "charge": -0.82, "hydrogen_bonds_accepted": 0, "angle_from_the_leaving_atom": 50}, {"atoms": "Ge2–H11", "group": "H", "length_ang": 1.538, "bond_order": 0.91, "charge": -0.09, "angle_from_the_leaving_atom": 114}], "other_imaginary_modes_counted_as_real_per_cm": ["14i"]}, {"point": "intermediate 2", "what": "an intermediate with the bond broken and a new group on the centre", "molecules": "Ge₂H₇O₂F + GeH₃⁻ + NH₄⁺ + 2 H₂O", "free_energy_at_25_C_kJ_per_mol": {"ωB97M-V": 123.7, "PBE0-D3(BJ)": 129.2, "r²SCAN-D4": 123.7, "LC-ωPBE-D3(BJ)": 147.3, "ωB97M-V in C-PCM": 119.2}, "energy_without_thermal_terms_by_ωB97M-V_kJ_per_mol": 50.3, "centre": "Ge2", "centre's_charge": 1.07, "centre's_neighbours": [{"atoms": "Ge2–Ge4", "group": "GeH₃, which leaves", "length_ang": 4.52, "bond_order": 0, "charge": -0.39}, {"atoms": "Ge2–O1", "group": "OH", "length_ang": 1.822, "bond_order": 0.73, "charge": -0.84, "hydrogen_bonds_accepted": 1, "angle_from_the_leaving_atom": 48}, {"atoms": "Ge2–Ge3", "group": "GeH₃", "length_ang": 2.433, "bond_order": 0.94, "charge": 0.27, "angle_from_the_leaving_atom": 81}, {"atoms": "Ge2–F5", "group": "F", "length_ang": 1.865, "bond_order": 0.5, "charge": -0.61, "hydrogen_bonds_accepted": 1, "angle_from_the_leaving_atom": 133}, {"atoms": "Ge2–O7", "group": "OH₂", "length_ang": 2.462, "bond_order": 0.19, "charge": -0.74, "hydrogen_bonds_accepted": 0, "angle_from_the_leaving_atom": 48}, {"atoms": "Ge2–H11", "group": "H", "length_ang": 1.533, "bond_order": 0.91, "charge": -0.09, "angle_from_the_leaving_atom": 119}]}, {"point": "saddle 2", "what": "Between the two ends of its descents, H22 moves from O7 to Ge4.", "unstable_mode_per_cm": "1314i", "that_mode_mostly_changes": ["O7–H22", "Ge4–H22"], "free_energy_at_25_C_kJ_per_mol": {"ωB97M-V": 135.8, "PBE0-D3(BJ)": 138.2, "r²SCAN-D4": 125.5, "LC-ωPBE-D3(BJ)": 148.9, "ωB97M-V in C-PCM": 132.7}, "energy_without_thermal_terms_by_ωB97M-V_kJ_per_mol": 76.0, "centre": "Ge2", "centre's_charge": 1.05, "centre's_neighbours": [{"atoms": "Ge2–Ge4", "group": "GeH₃, which leaves", "length_ang": 4.193, "bond_order": 0, "charge": -0.13}, {"atoms": "Ge2–O1", "group": "OH", "length_ang": 1.841, "bond_order": 0.69, "charge": -0.84, "hydrogen_bonds_accepted": 1, "angle_from_the_leaving_atom": 66}, {"atoms": "Ge2–Ge3", "group": "GeH₃", "length_ang": 2.437, "bond_order": 0.94, "charge": 0.25, "angle_from_the_leaving_atom": 72}, {"atoms": "Ge2–F5", "group": "F", "length_ang": 1.951, "bond_order": 0.4, "charge": -0.64, "hydrogen_bonds_accepted": 1, "angle_from_the_leaving_atom": 132}, {"atoms": "Ge2–O7", "group": "OH₂", "length_ang": 2.098, "bond_order": 0.39, "charge": -0.75, "hydrogen_bonds_accepted": 1, "angle_from_the_leaving_atom": 45}, {"atoms": "Ge2–H11", "group": "H", "length_ang": 1.534, "bond_order": 0.91, "charge": -0.1, "angle_from_the_leaving_atom": 134}], "other_changing_bonds": [{"atoms": "Ge4–H22", "length_ang": 1.858, "bond_order": 0.54}, {"atoms": "O7–H22", "length_ang": 1.25, "bond_order": 0.39}]}, {"point": "the products' complex", "molecules": "Ge₂H₅OF + GeH₄ + NH₃ + 3 H₂O", "free_energy_at_25_C_kJ_per_mol": {"ωB97M-V": 42.9, "PBE0-D3(BJ)": 54.9, "r²SCAN-D4": 48.2, "LC-ωPBE-D3(BJ)": 50.6, "ωB97M-V in C-PCM": 44.5}, "energy_without_thermal_terms_by_ωB97M-V_kJ_per_mol": -14.8, "centre": "Ge2", "centre's_charge": 1.08, "centre's_neighbours": [{"atoms": "Ge2–Ge4", "group": "GeH₄, which leaves", "length_ang": 4.131, "bond_order": 0, "charge": 0.39}, {"atoms": "Ge2–O1", "group": "OH", "length_ang": 1.796, "bond_order": 0.79, "charge": -0.84, "hydrogen_bonds_accepted": 2}, {"atoms": "Ge2–Ge3", "group": "GeH₃", "length_ang": 2.437, "bond_order": 0.95, "charge": 0.28}, {"atoms": "Ge2–F5", "group": "F", "length_ang": 1.814, "bond_order": 0.58, "charge": -0.61, "hydrogen_bonds_accepted": 0}, {"atoms": "Ge2–H11", "group": "H", "length_ang": 1.538, "bond_order": 0.91, "charge": -0.1}], "imaginary_modes_counted_as_real_per_cm": ["10i"]}], "barrier": {"at_25_C_kJ_per_mol": {"ωB97M-V": 135.8, "PBE0-D3(BJ)": 138.2, "r²SCAN-D4": 127.4, "LC-ωPBE-D3(BJ)": 148.9, "ωB97M-V in C-PCM": 132.7}, "range_over_the_methods_kJ_per_mol": 21.5, "that_range_as_percent_of_ωB97M-V's_barrier": 16, "by_ωB97M-V_it_runs": "from the separate reactants to saddle 2", "its_parts_by_ωB97M-V_kJ_per_mol": {"energy_in_a_vacuum": 14.2, "the_continuum": 61.8, "zero_point_energy": -3.7, "thermal_enthalpy": -4.6, "minus_T_times_entropy": 68.0}, "the_same_rise_by_the_structures'_B3LYP-D4_kJ_per_mol": 149.4}, "rates": [{"celsius": 25, "barrier_by_ωB97M-V_kJ_per_mol": 135.8, "log10_of_the_rate_per_second_with_1_mol_per_L_of_etchant_with_its_parts_together": {"ωB97M-V": -11.0, "PBE0-D3(BJ)": -11.4, "r²SCAN-D4": -9.5, "LC-ωPBE-D3(BJ)": -13.3, "ωB97M-V in C-PCM": -10.5}}, {"celsius": 80, "barrier_by_ωB97M-V_kJ_per_mol": 147.5, "log10_of_the_rate_per_second_with_1_mol_per_L_of_etchant_with_its_parts_together": {"ωB97M-V": -8.9, "PBE0-D3(BJ)": -9.3, "r²SCAN-D4": -7.6, "LC-ωPBE-D3(BJ)": -10.9, "ωB97M-V in C-PCM": -8.5}}], "another_path": {"mechanism": "direct: no adduct of the new group was found to lie on the path", "points": ["the reactants' complex", "saddle 1", "intermediate 1", {"point": "saddle 3", "what": "Between the two ends of its descents, H22 moves from O1 to Ge4.", "unstable_mode_per_cm": "1353i", "that_mode_mostly_changes": ["O1–H22", "Ge4–H22"], "free_energy_at_25_C_kJ_per_mol": {"ωB97M-V": 140.8, "PBE0-D3(BJ)": 134.2, "r²SCAN-D4": 121.7, "LC-ωPBE-D3(BJ)": 153.3, "ωB97M-V in C-PCM": 131.3}, "energy_without_thermal_terms_by_ωB97M-V_kJ_per_mol": 80.6, "centre": "Ge2", "centre's_charge": 1.06, "centre's_neighbours": [{"atoms": "Ge2–Ge4", "group": "GeH₃, which leaves", "length_ang": 4.166, "bond_order": 0, "charge": -0.09}, {"atoms": "Ge2–O1", "group": "OH", "length_ang": 1.77, "bond_order": 0.88, "charge": -0.89, "hydrogen_bonds_accepted": 2, "angle_from_the_leaving_atom": 42}, {"atoms": "Ge2–Ge3", "group": "GeH₃", "length_ang": 2.44, "bond_order": 0.94, "charge": 0.26, "angle_from_the_leaving_atom": 143}, {"atoms": "Ge2–F5", "group": "F", "length_ang": 1.836, "bond_order": 0.54, "charge": -0.6, "hydrogen_bonds_accepted": 1, "angle_from_the_leaving_atom": 109}, {"atoms": "Ge2–H11", "group": "H", "length_ang": 1.542, "bond_order": 0.91, "charge": -0.1, "angle_from_the_leaving_atom": 68}], "other_changing_bonds": [{"atoms": "O1–H22", "length_ang": 1.274, "bond_order": 0.36}, {"atoms": "Ge4–H22", "length_ang": 1.815, "bond_order": 0.58}], "other_imaginary_modes_counted_as_real_per_cm": ["39i"]}, "the products' complex"], "barrier_at_25_C_kJ_per_mol": {"ωB97M-V": 140.8, "PBE0-D3(BJ)": 134.2, "r²SCAN-D4": 121.7, "LC-ωPBE-D3(BJ)": 153.3, "ωB97M-V in C-PCM": 131.3}}, "net_reaction": {"about": "That bond's reaction with the neutral reagent, between separate molecules in the continuum with no explicit water, each at 1 mol/L but for water, which is pure. Against eight measured equilibria, ωB97M-V's net reactions are 28 kJ/mol (109%) too favourable for the four in which HF replaces a borate's OH, and 6 (47%) off on average for the rest. Against the NBS tables (Wagman et al., J. Phys. Chem. Ref. Data 11, Suppl. 2, 1982), ωB97M-V in SMD hydrates a lone HF 14 kJ/mol (43%) too weakly, and a water 4 kJ/mol (16%) too strongly, which by itself makes the side with HF too high.", "smiles": "F + [OH][GeH]([GeH3])[GeH3] >> [GeH4] + [OH][GeH]([F])[GeH3]", "free_energy_at_25_C_kJ_per_mol": {"ωB97M-V": -50.6, "PBE0-D3(BJ)": -35.5, "r²SCAN-D4": -49.3, "LC-ωPBE-D3(BJ)": -45.6, "CCSD(T)": -39.9, "ωB97M-V in C-PCM": -47.0}, "energy_without_thermal_terms_by_ωB97M-V_kJ_per_mol": -41.5}, "other_saddles_or_held_points": {"about": "These are the structures' own B3LYP-D4 energies, with no thermal terms, above the reactants' complex. None is on the paths above.", "list": [{"between": ["the reactants' complex", "an adduct"], "is_a_saddle": true, "energy_kJ_per_mol": 66.2, "changing_bonds_ang": ["O–H 1.36", "Ge–N 2.90", "F–H 1.03"]}, {"between": ["an adduct", "an adduct"], "is_a_saddle": true, "energy_kJ_per_mol": 117.7, "changing_bonds_ang": ["O–H 3.13", "F–H 0.94"]}]}, "starts_in_the_search": 9068, "series": ["Ge(GeH₃)–GeH₃, with H or OH on the centre, in which what changes is the number of OH groups on the centre", "GeH(GeH₃)(OH)–GeH₃ with each etchant"], "structures_ang": {"the separate cluster": ["O 2.057 -0.289 0.924", "Ge 0.764 0.193 -0.300", "Ge -0.419 -1.825 -1.007", "Ge -0.672 1.883 0.724", "H 1.656 -0.690 1.712", "H 1.636 0.779 -1.431", "H -1.472 -1.474 -2.078", "H 0.562 -2.861 -1.594", "H -1.140 -2.458 0.201", "H -1.389 1.284 1.951", "H 0.155 3.101 1.184", "H -1.737 2.357 -0.285"], "the reactants' complex": ["O 0.009 -1.705 -0.079", "Ge -1.794 -1.457 -0.358", "Ge -2.650 0.071 1.348", "Ge -2.126 -0.661 -2.643", "F 1.998 1.742 1.313", "N 1.033 -0.523 2.227", "O 0.293 2.135 -0.615", "O 1.436 -0.114 -1.775", "O 3.654 0.360 -0.146", "H 0.541 -1.174 -0.729", "H -2.375 -2.875 -0.148", "H -2.186 1.517 1.074", "H -4.192 0.050 1.339", "H -2.156 -0.334 2.753", "H -1.653 0.799 -2.775", "H -3.627 -0.727 -2.992", "H -1.343 -1.533 -3.645", "H 1.420 0.418 1.912", "H 0.295 -0.384 2.924", "H 1.780 -1.085 2.644", "H 0.633 -1.026 1.394", "H 0.914 2.033 0.160", "H -0.582 1.904 -0.267", "H 0.960 0.706 -1.502", "H 2.301 -0.027 -1.311", "H 3.089 0.948 0.429", "H 4.325 0.943 -0.531"], "saddle 1": ["O -0.566 1.545 -0.582", "Ge -0.130 0.681 -2.116", "Ge 2.164 -0.089 -2.351", "Ge -0.576 -2.237 -0.788", "F -0.113 2.177 -3.216", "N -2.440 0.335 1.065", "O 1.274 -0.562 1.607", "O -0.857 -0.356 3.291", "O 1.732 2.098 0.862", "H -1.758 0.830 0.436", "H -1.411 0.036 -2.657", "H 2.805 -0.200 -0.961", "H 2.140 -1.461 -3.043", "H 2.956 0.917 -3.214", "H -2.138 -2.280 -0.443", "H -0.692 -3.022 -2.169", "H -0.181 -3.506 0.099", "H 0.236 1.791 -0.063", "H -3.242 0.938 1.273", "H -2.763 -0.519 0.593", "H -1.948 0.066 1.951", "H 0.848 -0.913 0.793", "H 1.499 0.366 1.379", "H -1.039 -1.230 3.668", "H -0.040 -0.476 2.740", "H 2.516 2.269 0.316", "H 1.723 2.804 1.527"], "intermediate 1": ["O 0.423 -0.950 -1.603", "Ge 1.633 -2.054 -0.860", "Ge 0.632 -3.847 0.458", "Ge -2.269 -0.841 0.314", "F 2.490 -0.981 0.347", "N -0.325 2.115 1.706", "O -1.655 2.660 -0.737", "O 2.159 1.777 0.434", "O 0.676 1.728 -1.923", "H -0.898 2.435 0.890", "H 2.715 -2.257 -1.929", "H 1.725 -4.883 0.770", "H -0.492 -4.478 -0.376", "H 0.081 -3.231 1.752", "H -3.274 0.390 0.076", "H -3.416 -1.865 0.745", "H -1.905 -0.408 1.816", "H -0.885 2.338 -1.262", "H -0.711 1.221 2.039", "H -0.353 2.805 2.463", "H 0.658 1.976 1.366", "H -0.437 -0.963 -1.076", "H -2.269 1.905 -0.704", "H 2.361 0.822 0.475", "H 1.751 1.884 -0.456", "H 0.958 1.966 -2.820", "H 0.627 0.736 -1.905"], "held point 1": ["O -0.048 1.799 0.283", "Ge -0.723 1.067 1.794", "Ge -1.152 -1.329 1.605", "Ge -1.332 0.620 -2.618", "F 0.754 1.252 2.840", "N 1.243 -1.854 -1.451", "O -3.600 1.439 -0.089", "O 2.315 0.445 -0.397", "O 3.027 -0.207 2.211", "H 1.019 -2.509 -0.693", "H -1.687 2.064 2.458", "H -1.987 -1.572 0.342", "H 0.213 -2.027 1.499", "H -1.903 -1.792 2.862", "H -0.034 0.938 -3.493", "H -2.353 0.679 -3.842", "H -1.142 -0.974 -2.687", "H -0.569 1.522 -0.518", "H 1.683 -0.978 -1.045", "H 0.369 -1.598 -1.944", "H 1.885 -2.305 -2.110", "H -2.875 1.288 -0.738", "H -3.391 2.303 0.299", "H 1.519 0.987 -0.187", "H 2.675 0.205 0.488", "H 3.819 0.228 2.563", "H 2.276 0.309 2.568"], "intermediate 2": ["O -0.008 1.899 0.265", "Ge -0.829 1.162 1.715", "Ge -1.092 -1.255 1.643", "Ge -1.449 0.650 -2.733", "F 0.695 1.338 2.774", "N 1.118 -1.869 -1.536", "O -2.859 1.125 0.321", "O 2.221 0.344 -0.356", "O 2.882 -0.205 2.291", "H 0.816 -2.546 -0.827", "H -1.685 2.176 2.482", "H -2.289 -1.648 2.526", "H -1.354 -1.668 0.188", "H 0.193 -1.917 2.165", "H -0.032 1.056 -3.351", "H -2.247 0.777 -4.108", "H -1.190 -0.929 -2.879", "H -0.522 1.734 -0.555", "H 1.560 -1.026 -1.065", "H 0.292 -1.564 -2.080", "H 1.793 -2.317 -2.166", "H -2.561 1.019 -0.625", "H -3.282 1.998 0.347", "H 1.463 0.946 -0.166", "H 2.562 0.110 0.538", "H 3.674 0.252 2.611", "H 2.129 0.356 2.580"], "saddle 2": ["O 0.895 1.693 -0.167", "Ge -0.313 1.149 1.111", "Ge -0.749 -1.238 1.341", "Ge -1.001 -0.424 -2.715", "F 1.207 1.027 2.327", "N 2.517 -0.475 -0.821", "O -1.844 1.350 -0.311", "O 3.067 -0.847 1.929", "O -4.164 0.515 0.974", "H 2.852 -0.762 0.126", "H -0.926 2.301 1.919", "H -0.852 -1.570 2.843", "H -2.049 -1.653 0.634", "H 0.432 -2.018 0.740", "H -2.028 -1.203 -3.624", "H -0.050 -1.614 -2.302", "H -0.107 0.245 -3.831", "H 0.431 1.941 -0.982", "H 1.922 0.381 -0.687", "H 1.945 -1.218 -1.239", "H 3.312 -0.269 -1.434", "H -1.575 0.658 -1.317", "H -1.951 2.261 -0.633", "H 2.414 -0.138 2.150", "H 3.922 -0.510 2.235", "H -3.954 -0.395 1.234", "H -3.355 0.816 0.498"], "the products' complex": ["O -0.546 -0.215 0.903", "Ge 0.624 -1.558 0.675", "Ge 2.662 -0.750 -0.389", "Ge -0.986 -0.666 -3.023", "F 1.078 -1.974 2.381", "N -3.101 -0.940 0.802", "O 0.210 1.449 3.050", "O 1.986 2.816 1.280", "O 0.005 2.075 -0.464", "H -3.523 -1.103 1.719", "H -0.135 -2.815 0.218", "H 2.282 0.108 -1.602", "H 3.496 -1.966 -0.824", "H 3.435 0.085 0.645", "H -2.172 -0.324 -2.108", "H -0.138 0.595 -3.264", "H -1.511 -1.193 -4.371", "H -0.123 0.831 2.363", "H -3.658 -0.215 0.343", "H -3.229 -1.797 0.259", "H -1.533 -0.513 0.879", "H -0.114 -1.745 -2.359", "H 0.876 1.978 2.562", "H 2.733 2.211 1.148", "H 1.344 2.577 0.566", "H -0.236 1.219 -0.027", "H 0.273 1.828 -1.362"], "saddle 3": ["O -0.677 -0.843 -0.154", "Ge 0.790 -1.617 0.464", "Ge 2.834 -0.917 -0.671", "Ge -3.190 -2.638 -0.218", "F 0.967 -0.963 2.171", "N 1.338 2.698 -0.330", "O -1.893 1.166 1.196", "O 0.573 1.817 2.229", "O -0.157 1.023 -1.995", "H 1.070 3.680 -0.451", "H 0.524 -3.110 0.740", "H 3.284 0.436 -0.098", "H 2.545 -0.785 -2.176", "H 3.931 -1.971 -0.437", "H -3.687 -3.234 1.152", "H -4.526 -1.985 -0.737", "H -3.163 -3.946 -1.095", "H -1.460 0.429 0.687", "H 1.122 2.389 0.651", "H 2.343 2.601 -0.505", "H 0.803 2.094 -1.006", "H -1.700 -1.601 -0.186", "H -2.210 1.783 0.519", "H 0.881 0.895 2.322", "H -0.369 1.703 1.953", "H 0.399 0.609 -2.673", "H -0.370 0.287 -1.352"]}, "run_times": ["search by a learned potential (OrbMol-v2) plus a model of solvation (27 atoms): 839 s on 32 vCPUs (Intel Xeon).", "convergence of saddles, with the descents to their ends, by B3LYP-D4 in C-PCM water, in PySCF, 7 runs (27 atoms): 147 to 1,168 s each on 8 vCPUs (AMD EPYC).", "relaxation of the lowest candidates by B3LYP-D4 in C-PCM water, in PySCF, 4 runs (27 atoms): 451 to 1,102 s each on 8 vCPUs (AMD EPYC, Intel Xeon).", "vibrations by B3LYP-D4 in C-PCM water, in PySCF, 9 runs (12 to 27 atoms): 214 to 2,425 s each on 16 vCPUs (AMD EPYC, Intel Xeon).", "def2-TZVPD single points in PySCF, in four functionals in SMD water, and in ωB97M-V also in C-PCM and a vacuum, 13 runs (2 to 27 atoms): 11 to 1,448 s each on 4 vCPUs (AMD EPYC).", "search by a learned potential (OrbMol-v2) plus a model of solvation, 2 runs (12 to 15 atoms): 18 to 397 s each on 16 vCPUs (AMD EPYC).", "relaxation of the lowest candidates by B3LYP-D4 in C-PCM water, in PySCF, 5 runs (2 to 15 atoms): 12 to 152 s each on 4 vCPUs (AMD EPYC).", "vibrations by B3LYP-D4 in C-PCM water, in PySCF, 4 runs (2 to 15 atoms): 7 to 250 s each on 4 vCPUs (AMD EPYC).", "search by a learned potential (OrbMol-v2) plus a model of solvation, 3 runs (2 to 9 atoms): 11 to 45 s each on 4 vCPUs (AMD EPYC)."]}